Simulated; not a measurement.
{"formula": "NbV6W5", "space_group": "Immm", "property": "electric field gradients and quadrupole couplings", "method": {"name": "r²SCAN", "program": "dft", "known_error": "In our tests on 74 crystals, 83 quadrupole couplings of various elements lay typically 10% from the measured ones, and within 25% four times in five, though small ones can be far off."}, "notes": ["The gradients are for atoms at rest. Vzz is the tensor's principal value of largest size. A coupling is the size of eQVzz/h, for the isotope's tabulated quadrupole moment Q (Stone, IAEA, INDC(NDS)-0833, 2021). A site's number counts its element's sites in the structure's order.", "Spin–orbit coupling is left out, which can move the gradients at and beside W. In our tests it moved some heavy elements' by next to nothing, and Bi's in Bi₂Se₃ by over half.", "We haven't compared a gradient at W1, W2 and W3 with measurement, so the known error doesn't cover it."], "caution": "Some of these results are doubtful; see the notes after them.", "values": {"sites": {"Nb": {"Vzz_1e21_V_per_m2": -1.34, "asymmetry": 0.58, "Vzz_axis": "along c", "isotope": "93Nb", "quadrupole_coupling_size_MHz": 10.4, "highest_NQR_line_MHz": 1.68}, "V1": {"Vzz_1e21_V_per_m2": 1.14, "asymmetry": 0.65, "isotope": "51V", "quadrupole_coupling_size_MHz": 1.44, "highest_NQR_line_MHz": 0.295}, "V2": {"Vzz_1e21_V_per_m2": 0.94, "asymmetry": 0.21, "isotope": "51V", "quadrupole_coupling_size_MHz": 1.18, "highest_NQR_line_MHz": 0.251}, "W1": {"Vzz_1e21_V_per_m2": 2.47, "asymmetry": 0.68}, "W2": {"Vzz_1e21_V_per_m2": -1.3, "asymmetry": 0.8}, "W3": {"Vzz_1e21_V_per_m2": -1.02, "asymmetry": 0.88}}}, "structure": {"cell": {"a": 4.352, "b": 6.159, "c": 13.076}, "sites": [["Nb", "2a", 0, 0, 0], ["V", "4h", 0, 0.2462, 0.5], ["V", "8l", 0, 0.2518, 0.1683], ["W", "2d", 0.5, 0, 0.5], ["W", "4i", 0, 0, 0.3332], ["W", "4j", 0.5, 0, 0.1672]], "relaxed_in": "r²SCAN", "starting_structure": "a calculated one from the Alexandria database"}, "ground_state": {"method": "r²SCAN", "program": "dft", "energy_above_hull_meV_per_atom": 38, "magnetic_order": "none"}, "notes_on_the_results": {"notes": ["At Nb, a coarser mesh of k-points changes the gradient by 10%.", "By Löwdin's projections, Nb's d orbitals hold 4.52 electrons, and dxy + dx²−y² − (dxz + dyz)/2 − dz² is +0.01, with z along the axis of Vzz. These counts move charge from anions to cations, so they compare only between sites with like neighbours, and to about 0.03 electron. A positive imbalance makes Vzz more positive, but uneven p orbitals, which aren't counted, often outweigh it.", "At V1, V2, W1, W2 and W3, a coarser mesh of k-points may change the gradient by up to a quarter, or by 0.04 × 10²¹ V/m² where it is small.", "Where the asymmetry is near 1, Vzz's sign and axis say little."]}, "run_times": {"this_property": ["r²SCAN single point with electric field gradients (12 atoms, 1,125 k-points): 17 s on 16 vCPUs (AMD EPYC).", "r²SCAN single point with electric field gradients (12 atoms, 480 k-points): 26 s on 4 vCPUs (AMD EPYC).", "r²SCAN single point (12 atoms, 480 k-points): 36 s on 4 vCPUs (AMD EPYC).", "Together these used 8.7 vCPU-minutes."]}}